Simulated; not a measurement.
{"formula": "CsEuTe3O8", "space_group": "P-1", "property": "magnetic ground state among collinear orders", "method": {"name": "r²SCAN", "program": "dft", "known_error": "On compounds whose moments are Eu's in our tests, it told rightly whether a magnet has a net moment or is an antiferromagnet in 40 of 65, gave a net moment to 25 of the 51 antiferromagnets, and gave moments to all 6 that have no magnetic order. Its competing phases and elements may have used any of our builds. Put on one zero, their energies agreed within 0.13 meV per atom in nine of ten, but about one magnetic run in fifty ended in another state."}, "notes": ["The moments are spins alone, and a site's is that within a sphere whose radius is about 0.4 of its atom's shortest bond.", "A label such as Eu1 counts that element's sites, in the structure's order.", "The values with spin–orbit coupling rest on a further run, with no atom moved and the spins started along c. All the others leave it out.", "r²SCAN puts Eu's filled 4f levels too high, which narrows the gap of a compound of divalent Eu or closes it, and its volume can be 5% too small. It also binds trivalent Eu too weakly, by about 0.6 eV for each Eu atom beyond its usual error, in our test against measurement.", "Beside the open 4f shell of trivalent Ce, Eu or Yb, the gap in r²SCAN usually opens at the 4f levels, and was 4 to 8 times too narrow in our tests on five oxides."], "caution": "Some of these results are doubtful; see the notes after them.", "values": {"magnetic_order": "ferromagnetic", "kind_of_order_is_decided_in_this_method": false, "net_moment_μB_per_formula_unit": 6.0, "magnetisation_T": 0.3, "site_moments_μB": {"Eu1": 5.99, "Eu2": 5.95}, "with_spin_orbit": {"sizes_of_spin_moments_μB": {"Eu": 5.94}, "net_spin_moment_μB_per_formula_unit": 5.98}, "without_it_on_the_same_k_points": {"sizes_of_spin_moments_μB": {"Eu": 5.97}, "net_spin_moment_μB_per_formula_unit": 6.0}, "list_of_orders_from_another_structure_or_filling": [{"order": "parallel spins", "energy_meV_per_magnetic_atom": 0}, {"order": "spins opposed in half of the Eu1–Eu2 pairs at 6.49 Å, none at 6.57 Å and none of the Eu1–Eu1 pairs at 7.43 Å", "energy_meV_per_magnetic_atom": 0.5}, {"order": "spins opposed in none of the Eu1–Eu2 pairs at 6.49 Å, all at 6.57 Å and all of the Eu1–Eu1 pairs at 7.43 Å", "energy_meV_per_magnetic_atom": 0.5}, {"order": "spins opposed in all of the Eu1–Eu2 pairs at 6.49 Å, all at 6.57 Å and none of the Eu1–Eu1 pairs at 7.43 Å", "energy_meV_per_magnetic_atom": 1.5}]}, "structure": {"cell": {"a": 7.397, "b": 7.431, "c": 10.662, "alpha": 69.71, "beta": 70.32, "gamma": 61.19}, "sites": [["Cs", "2i", 0.1431, 0.1407, 0.5722], ["Eu", "1a", 0, 0, 0], ["Eu", "1h", 0.5, 0.5, 0.5], ["Te", "2i", 0.0836, 0.5449, 0.8233], ["Te", "2i", 0.4259, 0.9622, 0.1813], ["Te", "2i", 0.4443, 0.4301, 0.1789], ["O", "2i", 0.0502, 0.2981, 0.8539], ["O", "2i", 0.1643, 0.6007, 0.6342], ["O", "2i", 0.1921, 0.9608, 0.1506], ["O", "2i", 0.273, 0.2518, 0.2156], ["O", "2i", 0.301, 0.8043, 0.8541], ["O", "2i", 0.3782, 0.3942, 0.8511], ["O", "2i", 0.4012, 0.8406, 0.3665], ["O", "2i", 0.4018, 0.39, 0.3662]], "relaxed_in": "r²SCAN", "starting_structure": "a guess, made by putting other elements into another crystal's structure, and relaxing or resizing it with learned potentials"}, "ground_state": {"method": "r²SCAN", "program": "dft", "energy_above_hull_meV_per_atom": 0}, "notes_on_the_results": {"notes": ["By their coarse meshes of k-points, the list's energies can be several meV off.", "The runs in the list of orders had another structure, spin state or filling of the orbitals than the ground state, so their energies don't measure the coupling of its spins.", "The crystal's relaxation began in space group R-3 with 26 atoms in the primitive cell, and didn't keep that symmetry.", "Its Eu has a moment of about 6 μB, which marks it as trivalent, or nearly so. The real trivalent ion has no moment in its ground state, since its orbital moment, which is left out here, cancels its spin. r²SCAN also puts its one empty majority-spin 4f level at or just above the Fermi level, which closes any real gap or makes it far too narrow.", "The magnetic order is undecided, since the lowest states are too close to rank with confidence. One of them has opposed spins and no net moment, and the values are for another.", "This is the lowest state found from 15 collinear starts. The list's distances and energies, per Eu, are from rougher runs with fewer k-points, on one structure close to the final one. With the two compared states relaxed and with the full k-points, the best other state lies 0.5 meV per Eu higher. In the rougher runs, an opposed order at +0.5 meV per Eu has a gap in r²SCAN that is 0.05 eV wider than parallel spins'. The list leaves out further states, from +0.6 up.", "The starting structure's symmetry leaves electrons in a partly filled degenerate level, so strains that split it were tried too, and led to this state.", "Parallel spins gain 100 meV per Eu on leaving the crystal's symmetry, under which the electrons share a degenerate level's orbitals equally. That comes from filling some of those orbitals rather than others, together with the distortion, and mostly from the filling if the atoms hardly move.", "Spin–orbit coupling, which the search of orders leaves out, splits an f shell's levels by itself, so the real crystal may gain nothing by distorting."]}}